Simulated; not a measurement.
{"formula": "C12H9I2N3Pb", "space_group": "Cc", "property": "orbital make-up of the electronic states", "method": {"name": "r²SCAN+rVV10, with Löwdin's projections of the states", "program": "our DFT code", "known_error": "In our tests on 61 crystals, our DFT code and VASP agreed within 0.05 eV on a centre and 1 point on a share nine times in ten, but another choice of orbitals often changes a share by 10 to 60% of itself, and typically moves a centre by 0.1 eV, or by 0.3 for an early metal's d and 0.7 for a metal's p."}, "notes": ["Our DFT code projects the states on free atoms' orbitals, made orthogonal by Löwdin's method, and our own script averages over energy, so counts and shares are approximate.", "A shell's centre is the mean energy of the middle 80% of its filled states, over all its element's atoms, and its marks are the means around their 10% and 90% points. Its count includes its share of the bonds, so a formally empty shell has one too.", "Energies are from the valence-band top, and states are counted down to −12 eV, or −17 for Pb 6s. A shell may have gaps between its marks, so its centre is a mean and needn't be a level. Weight in a distant band can pull a mark far out, and the centre too.", "The shares of the highest filled and the lowest empty state are means over any states that are degenerate with them. Those within 0.3 eV can differ, since a flatter band nearby can outweigh that state.", "The rest of the states lies in shells that aren't named, such as most elements' outer s, or in no orbital, as between the atoms.", "These states are calculated without spin–orbit coupling, which would split I 5p and Pb 6p."], "caution": "Some of these results are doubtful; see the notes after them.", "values": {"filled_shells": {"Pb 6s": {"electrons_per_atom": 1.9, "centre_eV": -6.81, "lower_mark_eV": -9.1, "upper_mark_eV": -1.2}, "Pb 6p": {"electrons_per_atom": 1.4, "centre_eV": -3.21, "lower_mark_eV": -9.5, "upper_mark_eV": -1.7}, "C 2p": {"electrons_per_atom": 2.6, "centre_eV": -5.76, "lower_mark_eV": -9.8, "upper_mark_eV": -2.1}, "N 2p": {"electrons_per_atom": 3.6, "centre_eV": -5.52, "lower_mark_eV": -9.8, "upper_mark_eV": -1.7}, "H 1s": {"electrons_per_atom": 0.6, "centre_eV": -6.88, "lower_mark_eV": -10.2, "upper_mark_eV": -4.2}, "I 5p": {"electrons_per_atom": 5.5, "centre_eV": -1.46, "lower_mark_eV": -2.6, "upper_mark_eV": -0.7}}, "shares_within_0.3_eV_of_the_valence_band_top_percent": {"C 2p": 56, "N 2p": 28, "I 5p": 13, "Pb 6s": 1, "the rest": 1}, "shares_within_0.3_eV_of_the_conduction_band_bottom_percent": {"C 2p": 67, "N 2p": 24, "Pb 6p": 2, "I 5p": 2, "the rest": 4}, "shares_of_the_highest_filled_state_percent": {"C 2p": 62, "N 2p": 27, "I 5p": 10, "the rest": 1}, "shares_of_the_lowest_empty_state_percent": {"C 2p": 66, "N 2p": 25, "Pb 6p": 2, "I 5p": 2, "the rest": 4}}, "structure": {"cell": {"a": 9.89, "b": 19.403, "c": 8.159, "beta": 115.74}, "sites": [["Pb", "4a", 0.0049, 0.0427, 0.0054], ["C", "4a", 0.0188, 0.3407, 0.0823], ["C", "4a", 0.0345, 0.7869, 0.5939], ["C", "4a", 0.057, 0.277, 0.1857], ["C", "4a", 0.1179, 0.2752, 0.3765], ["C", "4a", 0.1369, 0.1529, 0.3661], ["C", "4a", 0.1574, 0.2132, 0.4671], ["C", "4a", 0.339, 0.2935, 0.0269], ["C", "4a", 0.365, 0.353, 0.1338], ["C", "4a", 0.3749, 0.2303, 0.1101], ["C", "4a", 0.4371, 0.2258, 0.302], ["C", "4a", 0.4656, 0.289, 0.3989], ["C", "4a", 0.4669, 0.1624, 0.3953], ["N", "4a", 0.0326, 0.4014, 0.1683], ["N", "4a", 0.0765, 0.1529, 0.1861], ["N", "4a", 0.4277, 0.3506, 0.3138], ["H", "4a", 0.0097, 0.4456, 0.0964], ["H", "4a", 0.0824, 0.4064, 0.3048], ["H", "4a", 0.1355, 0.3224, 0.4546], ["H", "4a", 0.171, 0.1033, 0.4335], ["H", "4a", 0.2046, 0.2101, 0.6141], ["H", "4a", 0.2898, 0.2991, 0.8803], ["H", "4a", 0.3328, 0.4034, 0.0711], ["H", "4a", 0.3541, 0.1831, 0.0313], ["H", "4a", 0.4425, 0.115, 0.3171], ["I", "4a", 0.2585, 0.0444, 0.862], ["I", "4a", 0.2531, 0.4469, 0.6624]], "relaxed_in": "r²SCAN+rVV10", "starting_structure": "a measured one from the Crystallography Open Database"}, "ground_state": {"method": "r²SCAN+rVV10", "program": "our DFT code", "energy_above_hull_meV_per_atom": 147, "magnetic_order": "none"}, "notes_on_the_results": {"notes": ["What a shell has below the lowest energy that is counted, as in the 2s bands of N, O and F, is left out, so its count can be short. That limit may run through a band here, so the marks and centres of H 1s may depend on it.", "The remaining notes are on the crystal's structure and ground state.", "Spin–orbit coupling narrows the gap in r²SCAN+rVV10 little, if at all. In our tests on such compounds of Pb, Bi or Po, that gap was typically 20 to 30% narrower than HSE06's, which may itself be too wide."]}, "run_times": {"this_property": ["Our DFT code, r²SCAN+rVV10 single point with density of states (54 atoms, 4×4×4 k-mesh, 8×8×8 k-mesh for the density of states): 6.0 min on 16 vCPUs (AMD EPYC)."]}}